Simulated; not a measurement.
{"formula": "RhAs2", "space_group": "P2_1/c", "property": "point defect", "of": {"defect": "As vacancy", "site": ["As", "4e", 0.3434, 0.6274, 0.1311]}, "method": {"name": "DD-RSH-CAM supercell at one k-point, with the atoms held where r²SCAN left them after a search in PBEsol, and corrected for its size", "program": "VASP 6.6.1, with our DFT code for the band gap and the permittivities, and pydefect 0.10.1 for the correction", "known_error": "This sort of defect wasn't checked systematically, but donors' levels deeper than 0.1 eV were 0.4 eV from measured ones on average, and anion vacancies' 0.2 eV."}, "notes": ["Those differ slightly, which adds to the error of any difference between the runs, and can by itself fail a check."], "caution": "Some of these results are doubtful; see the notes after them.", "values": {"host_band_gap_eV": 0.5, "stable_charges": [0, -1], "further_charges_may_be_stable": true, "transition_levels": [{"charges": "0/-1", "above_valence_band_eV": 0.3, "below_conduction_band_eV": 0.2}]}, "structure": {"cell": {"a": 6.092, "b": 6.106, "c": 6.178, "beta": 114.17}, "sites": [["Rh", "4e", 0.2278, 0.0009, 0.2114], ["As", "4e", 0.1614, 0.1291, 0.8182], ["As", "4e", 0.3434, 0.6274, 0.1311]], "relaxed_in": "r²SCAN", "starting_structure": "a calculated one from the Materials Project"}, "ground_state": {"method": "r²SCAN", "program": "our DFT code", "energy_above_hull_meV_per_atom": 0, "magnetic_order": "none"}, "notes_on_the_results": {"notes": ["Charges from +3 to −3 were calculated, in a supercell of 72 atoms whose images lie 11.3 Å apart. There, at one mean-value k-point, away from Γ, VASP relaxed 22 defect structures with PBEsol, and then, with r²SCAN, the best at each charge that the defect held. A relaxation stops, often at its first step in the second functional, once it is predicted to gain under 4 meV more in the first or 8 meV in the second, and that gain is counted. One that runs out of steps may have up to 50 meV left. The size correction (after Kumagai and Oba) uses a static permittivity of 28 to 30 by axis, from our DFT code's perturbation theory with r²SCAN. That functional gives this crystal a direct gap of only 0.54 eV, so the permittivity is a rough one, from a coarse k-mesh that avoids the points of high symmetry. Of two sites it is on the one that is lowest at a charge of +1, by 0.05 eV in PBEsol. Its other charges were started only there, and on another site its levels may differ.", "VASP then ran DD-RSH-CAM on five of the defect's structures and on the perfect cell, with the atoms held. Those are the states that were stable in r²SCAN or might become so, and the hybrid hasn't tested any other charge. The valence-band top is the perfect cell's highest level, moved by r²SCAN's step from its k-point to the true top, and the gap of 0.5 eV is DD-RSH-CAM's by our DFT code. DD-RSH-CAM's share of exact exchange falls from 100% at short range to 4% at long range, which is the inverse of the crystal's electronic permittivity, and is half way between at 0.3 Å. Where a band edge is made of d levels whose shell isn't full, DD-RSH-CAM's gap can be far too wide: by 1 to 3 eV in the monoxides from MnO to NiO (Liu et al., 2020, J. Phys.: Condens. Matter 32, 015502). In our tests it is 0.7 eV too wide in TiO₂, whose shell is empty, and in LiCoO₂, whose cobalt has no moment, it is 6.5 eV where HSE06 gives 4.2.", "A charge of +1 or −2 isn't counted, since its last carriers may belong to the host, and stay near the defect only in so small a cell. But it may be a real state of the defect.", "As the Fermi level rises through the gap, the defect's charge seems to go from +1 to 0, then −1, then −2. (+1/0) isn't settled, and came out 0.14 eV above the valence-band top and 0.36 eV below the conduction-band bottom. (0/−1) lies 0.30 eV above the valence-band top and 0.20 eV below the conduction-band bottom. (−1/−2) isn't settled, and came out 0.36 eV above the valence-band top and 0.14 eV below the conduction-band bottom.", "Counting from the valence-band top, the study from r²SCAN's energies, in HSE06's gap of 0.7 eV, has (0/−1) at 0.44 eV. That puts (0/−1) 0.28 eV below HSE06's conduction-band bottom.", "At a charge of +1, its nearest As (at first 2.46 Å away) moves about 0.25 Å inwards, and its 3 nearest Rh (at first 2.51 Å away) move about 0.05 Å outwards. At a charge of 0, with one unpaired electron and 32% of the atoms' spin on one Rh, its nearest As (at first 2.46 Å away) moves about 0.25 Å inwards, and its 3 nearest Rh (at first 2.51 Å away) move about 0.05 Å outwards. At a charge of −1, its nearest As (at first 2.46 Å away) moves about 0.25 Å inwards, and its 3 nearest Rh (at first 2.51 Å away) move about 0.05 Å outwards. At a charge of −2, with one unpaired electron and 38% of the atoms' spin on one Rh, its nearest As (at first 2.46 Å away) moves about 0.25 Å inwards, and its 3 nearest Rh (at first 2.51 Å away) move about 0.05 Å outwards.", "That near the conduction-band bottom, and at so high a charge, (−1/−2) may not lie in the gap at all, given the error of the correction for the cell's size.", "The study in r²SCAN has these doubts, which the hybrid hasn't tested. A separate search, for the crystal's doping limits, found this defect lower, with a formation energy at the valence-band top of 2.42 eV at a charge of −1 and 3.23 eV at −2, though perhaps on another site. So a stable charge or a level may be missing or wrong here.", "The remaining notes are on the crystal's structure and ground state.", "An estimate puts this formula's other structure higher. It rests on a stored DFT result in ABINIT's r²SCAN, shifted by a fit to the scale of our DFT code's r²SCAN. Only the shift depends on a structure that a learned potential relaxed.", "In r²SCAN, a gap as narrow as this crystal's is often half the real one, or less."]}, "run_times": {"this_property": ["Our DFT code, r²SCAN DFPT permittivity and Born charges with their ground state (12 atoms, 180 k-points, further k-points of its own for the field's response): 3.2 min on 16 vCPUs (AMD EPYC).", "Our DFT code, RPA@r²SCAN dielectric matrix at one q-point with its ground state (12 atoms, 4 k-points, 874 empty bands, 150 eV screening cutoff): 22 s on 16 vCPUs (AMD EPYC).", "Our DFT code, DD-RSH-CAM single point (12 atoms, 72 k-points): 3.0 min on 16 vCPUs (AMD EPYC).", "Our DFT code, DD-RSH-CAM's screened stand-in single point with band energies (12 atoms, 72 k-points, bands at 7 k-points): 4.4 min on 16 vCPUs (AMD EPYC).", "Our DFT code, r²SCAN single point (12 atoms, 48 k-points): 6 s on 4 vCPUs (AMD EPYC).", "Our DFT code, HSE06 single point with band energies (12 atoms, 72 k-points, bands at 7 k-points): 2.9 min on 16 vCPUs (AMD EPYC).", "Our DFT code, r²SCAN single point with band energies (12 atoms, 96 k-points, bands at 4 k-points): 9 s on 4 vCPUs (AMD EPYC).", "Our DFT code, r²SCAN DFPT permittivity and Born charges with their ground state (12 atoms, 40 k-points): 3.3 min on 16 vCPUs (AMD EPYC).", "Our DFT code, r²SCAN DFPT Γ-point phonons with their ground state (12 atoms, 40 k-points): 11 min on 16 vCPUs (AMD EPYC).", "pydefect, finite-size charge corrections, 28 runs: 2 to 4 s each on 4 vCPUs (AMD EPYC), summing to 74 s.", "Its runs, timed or not, include those on the perfect crystal, and the semilocal search for the defect's structures."]}}